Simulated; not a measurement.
{"material": "Ir(001) on MgTiO₃(10−14) (ilmenite structure)", "family": "metal films on oxides and halides", "design": {"metal": "Ir(001)", "substrate": "MgTiO3(10-14)"}, "interface": "Ir(001) on MgTiO₃(10−14) (ilmenite structure)", "metal_structure": "fcc", "model": "A clean film on a clean face, at 0 K. It is strained to a common cell with at least six of its atoms to a layer, and never to a smaller one or a multiple of that, even where the two lattices match, so it usually meets the face at many different sites. The work of adhesion is the work to part them, or twice the metal's surface energy if that is less. The contact angle follows from it by the Young–Dupré equation.", "method": "r²SCAN+rVV10 with PAW at 450 eV, in the DFT code. The learned potential PET-MAD searched for the face's reconstruction and the film's placing, and DFT relaxed the lowest that it found, with the ceramic's lower half held and the film's outer layers rigid. There is no dipole correction. Each material's crystal and surface energy, and an insulator's band edges, were calculated once beforehand, and aren't among this design's timed runs.", "check_against_measurements": {"summary": "The work of adhesion was compared with published wetting, mostly read at second hand (Harding 1970, Ogino 1973, Li 1992, Gladkikh 2015, and others). Nearly all is of liquid drops, whose works were divided by 0.78, the median ratio of the liquids' measured tensions to the calculated surface energies. On 46 pairs, changes were 0.73 J/m² off, against 0.84 for predicting none, but changes of substrate alone were no better than predicting none, and Fe, Co and Ni on silica came out about 1 J/m² too low. So the least change is supported only for a change of metal. A single contact angle, fitted to all pairs, does better, at 0.60. Pairs that reacted in the laboratory were left out, though some are allowed here, such as Ti on MgO. The angle was not scored, and the height and the barrier are unchecked. Three pairs that were found later, on Y₂O₃ and BaTiO₃, were missed by 0.4 to 0.6 J/m², and leave those figures nearly as they are. Only 16 of the listed crystals were compared, so the rest are unchecked, as are films of Sb, Bi and compounds.", "properties": {"work of adhesion": {"bar": "missed, with an error in a change of 0.73 J/m² where at most 0.45 was allowed, and 73% of signs right where 80% were needed", "least_change_taken_as_resolved": "0.8 J/m²"}}, "failed": {"a work of adhesion's change between two substrates": "an error in a change of 0.68 J/m², against a bar of 0.45 and 0.60 for predicting no change"}}, "warnings": ["There is no Hubbard U, and no spin unless the metal is a magnet, so electrons that pass to the oxide's cations are poorly described."], "work_of_adhesion_J_per_m2": 1.35, "work_to_part_J_per_m2": 1.35, "work_to_part_before_sides_relax_J_per_m2": 2.05, "work_to_part_by_PET_MAD_J_per_m2": 0.62, "given_back_as_sides_relax_J_per_m2": {"film": 0.1, "ceramic": 0.6}, "contact_angle_degrees": 128, "metal_surface_energy_J_per_m2": 3.55, "ceramic_surface_energy_mean_of_both_faces_J_per_m2": 1.35, "first_layer_above_highest_ceramic_atom_angstrom": 1.57, "first_layer_to_nearest_ceramic_atom": {"Ir–O": {"least_angstrom": 1.97, "mean_angstrom": 2.64, "film_atoms": 16, "film_atoms_near_the_least": 8, "near_means_within_angstrom": 0.35}, "Ir–Mg": {"least_angstrom": 2.75, "mean_angstrom": 3.42, "film_atoms": 16, "film_atoms_near_the_least": 3, "near_means_within_angstrom": 0.35}, "Ir–Ti": {"least_angstrom": 2.69, "mean_angstrom": 3.49, "film_atoms": 16, "film_atoms_near_the_least": 2, "near_means_within_angstrom": 0.35}}, "in_the_top_angstrom_of_a_cell_of_the_bare_face": "3 O and 1 Ti", "area_angstrom2": 112.4, "film_principal_strains": [-0.0135, -0.0314], "angle_as_laid_between_film_shortest_in_plane_bond_and_face_shortest_repeat_degrees": 44.5, "k_mesh": [4, 2, 1], "electron_barrier_with_HSE06_edges_eV": 1.66, "ceramic_HSE06_gap_on_its_mesh_eV": 5.34, "barrier_range_over_the_middle_atoms_eV": 0.28, "barrier_definition": "The bulk's HSE06 conduction edge, lined up on the electrostatic potential at the slab's middle atoms, less the slab's r²SCAN+rVV10 Fermi level. The range is the span of those atoms' line-ups. That span is between single sites of a thin, relaxed slab, and isn't the mean's error. In 173 test designs the innermost atoms alone moved the mean by at most about 0.25 eV.", "bulk_HSE06_and_r2SCAN_edges_seconds_on_16_CPUs": 20, "crystals": ["MgTiO₃ is indexed in R-3, with a = 5.043 Å, c = 13.833 Å, as DFT relaxed it. It started from the Crystallography Open Database's entry 9003758, which PET-MAD relaxed first."], "structure_relaxed_by_PET_MAD": {"cell_angstrom": [[-6.145, 4.172, 0.0], [-8.499, -12.517, 0.0], [0.0, 0.0, 29.027]], "elements": ["O", "O", "O", "O", "O", "O", "O", "O", "O", "Mg", "Mg", "Mg", "Ti", "Ti", "Ti", "Ti", "Ti", "Ti", "Mg", "Mg", "Mg", "O", "O", "O", "O", "O", "O", "O", "O", "O", "O", "O", "O", "O", "O", "O", "O", "O", "O", "Mg", "Mg", "Mg", "Ti", "Ti", "Ti", "Ti", "Ti", "Ti", "Mg", "Mg", "Mg", "O", "O", "O", "O", "O", "O", "O", "O", "O", "O", "O", "O", "O", "O", "O", "O", "O", "O", "Mg", "Mg", "Mg", "Ti", "Ti", "Ti", "Ti", "Ti", "Ti", "Mg", "Mg", "Mg", "O", "O", "O", "O", "O", "O", "O", "O", "O", "O", "O", "O", "O", "O", "O", "O", "O", "O", "Mg", "Mg", "Mg", "Ti", "Ti", "Ti", "Ti", "Ti", "Ti", "Mg", "Mg", "Mg", "O", "O", "O", "O", "O", "O", "O", "O", "O", "Ir", "Ir", "Ir", "Ir", "Ir", "Ir", "Ir", "Ir", "Ir", "Ir", "Ir", "Ir", "Ir", "Ir", "Ir", "Ir", "Ir", "Ir", "Ir", "Ir", "Ir", "Ir", "Ir", "Ir", "Ir", "Ir", "Ir", "Ir", "Ir", "Ir", "Ir", "Ir", "Ir", "Ir", "Ir", "Ir", "Ir", "Ir", "Ir", "Ir", "Ir", "Ir", "Ir", "Ir", "Ir", "Ir", "Ir", "Ir", "Ir", "Ir", "Ir", "Ir", "Ir", "Ir", "Ir", "Ir", "Ir", "Ir", "Ir", "Ir", "Ir", "Ir", "Ir", "Ir"], "positions_angstrom": [[-6.6, -5.894, 5.5], [-3.767, -1.721, 5.5], [-9.433, -10.066, 5.5], [-9.296, -5.127, 6.184], [-6.463, -0.955, 6.184], [-12.129, -9.3, 6.184], [-4.207, -4.221, 6.15], [-1.374, -0.049, 6.15], [-7.04, -8.394, 6.15], [-11.251, -4.447, 6.618], [-8.418, -0.275, 6.618], [-14.084, -8.62, 6.618], [-8.094, -6.502, 6.478], [-5.261, -2.33, 6.478], [-10.927, -10.675, 6.478], [-5.502, -5.304, 6.797], [-2.669, -1.131, 6.797], [-8.335, -9.476, 6.797], [-8.574, -3.455, 7.056], [-5.741, 0.718, 7.056], [-11.407, -7.627, 7.056], [-6.582, -3.632, 7.119], [-3.748, 0.54, 7.119], [-9.414, -7.805, 7.119], [-10.54, -2.712, 7.176], [-7.707, 1.461, 7.176], [-13.373, -6.884, 7.176], [-7.184, -6.106, 8.0], [-4.351, -1.933, 8.0], [-10.017, -10.278, 8.0], [-8.418, -1.578, 8.139], [-5.585, 2.595, 8.139], [-11.251, -5.75, 8.139], [-4.951, -4.915, 8.873], [-2.118, -0.743, 8.873], [-7.784, -9.088, 8.873], [-8.975, -4.065, 8.94], [-6.142, 0.107, 8.94], [-11.808, -8.238, 8.94], [-6.964, -4.394, 9.203], [-4.131, -0.222, 9.203], [-9.797, -8.567, 9.203], [-10.104, -2.263, 9.178], [-7.271, 1.909, 9.178], [-12.937, -6.436, 9.178], [-10.235, -5.245, 9.631], [-7.402, -1.072, 9.631], [-4.57, 3.1, 9.631], [-7.176, -7.305, 9.638], [-4.343, -3.133, 9.638], [-10.009, -11.478, 9.638], [-11.334, -3.472, 9.895], [-8.5, 0.7, 9.895], [-14.166, -7.645, 9.895], [-6.386, -2.596, 9.95], [-3.553, 1.576, 9.95], [-9.219, -6.769, 9.95], [-9.06, -1.806, 10.678], [-6.227, 2.367, 10.678], [-11.893, -5.978, 10.678], [-7.022, -5.563, 10.856], [-4.19, -1.39, 10.856], [-9.855, -9.735, 10.856], [-9.695, -4.782, 11.615], [-6.864, -0.616, 11.615], [-12.511, -8.956, 11.592], [-4.746, -3.888, 11.63], [-1.927, 0.283, 11.63], [-7.577, -8.054, 11.635], [-11.733, -4.238, 11.916], [-8.904, -0.068, 11.9], [-6.072, 4.126, 11.851], [-8.667, -6.292, 11.932], [-5.848, -2.138, 11.934], [-11.5, -10.476, 11.931], [-5.992, -5.073, 12.323], [-3.196, -0.884, 12.341], [-8.842, -9.229, 12.313], [-9.08, -2.973, 12.326], [-6.232, 1.178, 12.317], [-11.891, -7.157, 12.306], [-7.096, -3.35, 12.599], [-4.248, 0.857, 12.679], [-9.912, -7.49, 12.646], [-4.965, -6.597, 12.643], [-2.161, -2.435, 12.691], [-7.812, -10.762, 12.603], [-7.675, -5.836, 13.457], [-4.792, -1.641, 13.424], [-10.483, -10.001, 13.432], [-8.968, -1.231, 13.588], [-6.039, 2.922, 13.479], [-11.759, -5.427, 13.604], [-5.501, -4.638, 14.335], [-2.646, -0.429, 14.364], [-8.35, -8.819, 14.337], [-9.473, -3.789, 14.384], [-6.652, 0.427, 14.335], [-12.284, -7.895, 14.268], [-7.5, -4.074, 14.591], [-4.654, 0.202, 14.689], [-10.35, -8.232, 14.585], [-4.458, -6.178, 14.603], [-1.62, -1.994, 14.574], [-7.279, -10.349, 14.519], [-10.737, -4.917, 15.141], [-7.834, -0.832, 15.056], [-5.066, 3.439, 14.946], [-7.695, -7.095, 15.102], [-4.862, -2.871, 15.072], [-1.969, 1.294, 15.148], [-5.705, -7.402, 15.143], [-2.837, -3.039, 15.492], [-8.497, -11.577, 15.203], [-6.84, -2.286, 15.096], [-3.903, 2.009, 15.427], [-9.764, -6.537, 15.478], [-9.585, -1.467, 16.12], [-6.549, 2.606, 15.908], [-12.519, -5.812, 16.13], [-11.0, -1.58, 17.738], [-8.276, -1.071, 17.71], [-13.122, -4.656, 17.739], [-10.472, -4.2, 17.799], [-7.893, -3.718, 17.792], [-11.476, 1.024, 17.825], [-15.245, -7.789, 17.785], [-12.61, -7.322, 17.715], [-9.941, -6.825, 17.59], [-13.538, -2.075, 17.786], [-17.427, -10.982, 17.645], [-14.771, -10.483, 17.779], [-12.125, -9.941, 17.516], [-15.712, -5.256, 17.734], [-14.21, -13.084, 17.729], [-17.809, -8.373, 17.764], [-12.483, -0.548, 19.677], [-9.9, -0.017, 19.676], [-14.637, -3.672, 19.616], [-12.031, -3.15, 19.654], [-9.434, -2.624, 19.681], [-6.853, -2.095, 19.669], [-16.776, -6.8, 19.661], [-14.151, -6.267, 19.673], [-11.541, -5.766, 19.663], [-8.96, -5.247, 19.677], [-18.858, -9.932, 19.659], [-16.275, -9.415, 19.656], [-13.649, -8.878, 19.599], [-11.088, -8.362, 19.586], [-15.818, -12.017, 19.608], [-13.221, -11.48, 19.639], [-10.969, -1.582, 21.61], [-8.37, -1.061, 21.61], [-13.094, -4.712, 21.61], [-10.495, -4.19, 21.61], [-7.896, -3.669, 21.61], [-11.443, 1.025, 21.61], [-15.218, -7.841, 21.61], [-12.62, -7.32, 21.61], [-10.021, -6.798, 21.61], [-13.568, -2.104, 21.61], [-17.343, -10.97, 21.61], [-14.744, -10.449, 21.61], [-12.146, -9.927, 21.61], [-15.692, -5.233, 21.61], [-14.27, -13.057, 21.61], [-17.817, -8.363, 21.61], [-12.505, -0.539, 23.527], [-9.906, -0.018, 23.527], [-14.63, -3.669, 23.527], [-12.031, -3.147, 23.527], [-9.432, -2.626, 23.527], [-6.834, -2.104, 23.527], [-16.754, -6.798, 23.527], [-14.156, -6.276, 23.527], [-11.557, -5.755, 23.527], [-8.958, -5.233, 23.527], [-18.879, -9.927, 23.527], [-16.28, -9.406, 23.527], [-13.682, -8.884, 23.527], [-11.083, -8.363, 23.527], [-15.806, -12.014, 23.527], [-13.208, -11.492, 23.527]]}, "structure_relaxed_by_DFT": {"cell_angstrom": [[-6.145, 4.172, 0.0], [-8.499, -12.517, 0.0], [0.0, 0.0, 29.027]], "elements": ["O", "O", "O", "O", "O", "O", "O", "O", "O", "Mg", "Mg", "Mg", "Ti", "Ti", "Ti", "Ti", "Ti", "Ti", "Mg", "Mg", "Mg", "O", "O", "O", "O", "O", "O", "O", "O", "O", "O", "O", "O", "O", "O", "O", "O", "O", "O", "Mg", "Mg", "Mg", "Ti", "Ti", "Ti", "Ti", "Ti", "Ti", "Mg", "Mg", "Mg", "O", "O", "O", "O", "O", "O", "O", "O", "O", "O", "O", "O", "O", "O", "O", "O", "O", "O", "Mg", "Mg", "Mg", "Ti", "Ti", "Ti", "Ti", "Ti", "Ti", "Mg", "Mg", "Mg", "O", "O", "O", "O", "O", "O", "O", "O", "O", "O", "O", "O", "O", "O", "O", "O", "O", "O", "Mg", "Mg", "Mg", "Ti", "Ti", "Ti", "Ti", "Ti", "Ti", "Mg", "Mg", "Mg", "O", "O", "O", "O", "O", "O", "O", "O", "O", "Ir", "Ir", "Ir", "Ir", "Ir", "Ir", "Ir", "Ir", "Ir", "Ir", "Ir", "Ir", "Ir", "Ir", "Ir", "Ir", "Ir", "Ir", "Ir", "Ir", "Ir", "Ir", "Ir", "Ir", "Ir", "Ir", "Ir", "Ir", "Ir", "Ir", "Ir", "Ir", "Ir", "Ir", "Ir", "Ir", "Ir", "Ir", "Ir", "Ir", "Ir", "Ir", "Ir", "Ir", "Ir", "Ir", "Ir", "Ir", "Ir", "Ir", "Ir", "Ir", "Ir", "Ir", "Ir", "Ir", "Ir", "Ir", "Ir", "Ir", "Ir", "Ir", "Ir", "Ir"], "positions_angstrom": [[-6.6, -5.894, 5.5], [-3.767, -1.721, 5.5], [-9.433, -10.066, 5.5], [-9.296, -5.127, 6.184], [-6.463, -0.955, 6.184], [-12.129, -9.3, 6.184], [-4.207, -4.221, 6.15], [-1.374, -0.049, 6.15], [-7.04, -8.394, 6.15], [-11.251, -4.447, 6.618], [-8.418, -0.275, 6.618], [-14.084, -8.62, 6.618], [-8.094, -6.502, 6.478], [-5.261, -2.33, 6.478], [-10.927, -10.675, 6.478], [-5.502, -5.304, 6.797], [-2.669, -1.131, 6.797], [-8.335, -9.476, 6.797], [-8.574, -3.455, 7.056], [-5.741, 0.718, 7.056], [-11.407, -7.627, 7.056], [-6.582, -3.632, 7.119], [-3.748, 0.54, 7.119], [-9.414, -7.805, 7.119], [-10.54, -2.712, 7.176], [-7.707, 1.461, 7.176], [-13.373, -6.884, 7.176], [-7.184, -6.106, 8.0], [-4.351, -1.933, 8.0], [-10.017, -10.278, 8.0], [-8.418, -1.578, 8.139], [-5.585, 2.595, 8.139], [-11.251, -5.75, 8.139], [-4.951, -4.915, 8.873], [-2.118, -0.743, 8.873], [-7.784, -9.088, 8.873], [-8.975, -4.065, 8.94], [-6.142, 0.107, 8.94], [-11.808, -8.238, 8.94], [-6.964, -4.394, 9.203], [-4.131, -0.222, 9.203], [-9.797, -8.567, 9.203], [-10.104, -2.263, 9.178], [-7.271, 1.909, 9.178], [-12.937, -6.436, 9.178], [-10.235, -5.245, 9.631], [-7.402, -1.072, 9.631], [-4.57, 3.1, 9.631], [-7.176, -7.305, 9.638], [-4.343, -3.133, 9.638], [-10.009, -11.478, 9.638], [-11.334, -3.472, 9.895], [-8.5, 0.7, 9.895], [-14.166, -7.645, 9.895], [-6.386, -2.596, 9.95], [-3.553, 1.576, 9.95], [-9.219, -6.769, 9.95], [-9.06, -1.806, 10.678], [-6.227, 2.367, 10.678], [-11.893, -5.978, 10.678], [-7.022, -5.563, 10.856], [-4.19, -1.39, 10.856], [-9.855, -9.735, 10.856], [-9.696, -4.783, 11.604], [-6.862, -0.612, 11.598], [-12.51, -8.953, 11.577], [-4.745, -3.888, 11.615], [-1.932, 0.286, 11.614], [-7.577, -8.061, 11.621], [-11.736, -4.239, 11.931], [-8.908, -0.066, 11.899], [-6.081, 4.124, 11.849], [-8.662, -6.289, 11.934], [-5.849, -2.138, 11.933], [-11.5, -10.478, 11.929], [-5.984, -5.072, 12.326], [-3.196, -0.884, 12.344], [-8.842, -9.226, 12.315], [-9.075, -2.978, 12.328], [-6.23, 1.175, 12.322], [-11.885, -7.16, 12.305], [-7.096, -3.35, 12.581], [-4.247, 0.866, 12.676], [-9.909, -7.493, 12.638], [-4.963, -6.599, 12.617], [-2.163, -2.432, 12.669], [-7.836, -10.78, 12.611], [-7.675, -5.837, 13.446], [-4.79, -1.642, 13.408], [-10.483, -10.0, 13.422], [-8.972, -1.233, 13.557], [-6.039, 2.932, 13.461], [-11.776, -5.447, 13.583], [-5.495, -4.645, 14.308], [-2.642, -0.429, 14.34], [-8.341, -8.828, 14.323], [-9.467, -3.785, 14.354], [-6.648, 0.431, 14.296], [-12.286, -7.899, 14.245], [-7.498, -4.074, 14.604], [-4.658, 0.208, 14.709], [-10.353, -8.23, 14.584], [-4.447, -6.182, 14.586], [-1.623, -2.003, 14.562], [-7.262, -10.349, 14.503], [-10.733, -4.901, 15.136], [-7.833, -0.83, 15.02], [-5.059, 3.435, 14.925], [-7.691, -7.097, 15.097], [-4.866, -2.881, 15.046], [-1.963, 1.293, 15.106], [-5.706, -7.419, 15.075], [-2.841, -3.062, 15.439], [-8.491, -11.591, 15.27], [-6.833, -2.276, 15.047], [-3.879, 2.035, 15.418], [-9.762, -6.539, 15.452], [-9.555, -1.453, 16.081], [-6.53, 2.584, 15.86], [-12.487, -5.847, 16.099], [-10.977, -1.58, 17.668], [-8.231, -1.083, 17.664], [-13.052, -4.643, 17.674], [-10.421, -4.19, 17.729], [-7.834, -3.72, 17.724], [-11.416, 1.023, 17.757], [-15.184, -7.785, 17.65], [-12.553, -7.362, 17.649], [-9.908, -6.795, 17.574], [-13.5, -2.088, 17.731], [-17.364, -11.006, 17.602], [-14.712, -10.489, 17.724], [-12.065, -9.948, 17.528], [-15.648, -5.228, 17.673], [-14.176, -13.077, 17.669], [-17.766, -8.388, 17.703], [-12.428, -0.546, 19.599], [-9.844, -0.018, 19.599], [-14.586, -3.683, 19.55], [-11.97, -3.158, 19.582], [-9.382, -2.631, 19.593], [-6.802, -2.107, 19.588], [-16.71, -6.812, 19.556], [-14.105, -6.278, 19.58], [-11.49, -5.774, 19.569], [-8.911, -5.247, 19.584], [-18.808, -9.934, 19.575], [-16.225, -9.414, 19.566], [-13.608, -8.875, 19.544], [-11.038, -8.373, 19.526], [-15.762, -12.026, 19.553], [-13.168, -11.488, 19.565], [-10.915, -1.588, 21.542], [-8.317, -1.067, 21.542], [-13.04, -4.718, 21.542], [-10.441, -4.196, 21.542], [-7.843, -3.674, 21.542], [-11.389, 1.02, 21.542], [-15.165, -7.847, 21.542], [-12.566, -7.325, 21.542], [-9.967, -6.804, 21.542], [-13.514, -2.11, 21.542], [-17.289, -10.976, 21.542], [-14.691, -10.455, 21.542], [-12.092, -9.933, 21.542], [-15.639, -5.239, 21.542], [-14.217, -13.063, 21.542], [-17.763, -8.368, 21.542], [-12.452, -0.545, 23.46], [-9.853, -0.024, 23.46], [-14.576, -3.674, 23.46], [-11.978, -3.153, 23.46], [-9.379, -2.631, 23.46], [-6.78, -2.11, 23.46], [-16.701, -6.804, 23.46], [-14.102, -6.282, 23.46], [-11.504, -5.761, 23.46], [-8.905, -5.239, 23.46], [-18.826, -9.933, 23.46], [-16.227, -9.412, 23.46], [-13.628, -8.89, 23.46], [-11.03, -8.369, 23.46], [-15.753, -12.02, 23.46], [-13.154, -11.498, 23.46]]}, "run_times": ["search of a film's placings with PET-MAD (184 atoms): 194 s on 16 vCPUs (AMD EPYC).", "r²SCAN+rVV10 relaxation of a slab, 5 runs (64 to 184 atoms): 65 to 1,217 s each on 16 vCPUs (AMD EPYC, Intel Xeon).", "r²SCAN+rVV10 levels of a slab (184 atoms): 238 s on 16 vCPUs (Intel Xeon)."]}